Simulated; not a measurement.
{"formula": "Li4Ca(BO3)2", "space_group": "Pnnm", "property": "doping limits", "method": {"name": "r²SCAN supercells of the charged native defects, at one k-point, corrected for their size, and set against HSE06's band edges", "program": "VASP 6.6.1, with our DFT code for the band edges and the permittivity, and pydefect 0.10.1 for the correction", "known_error": "Where two crystals' limits differed by 0.75 eV or more, the one with the lower value had reached the higher measured carrier density in 26 of 26 p-type pairs, mostly against three oxides, and 36 of 47 n-type ones, and in wide gaps the limits can be too hopeful by 0.7 eV or more."}, "notes": ["The limits are from vacancies of Li, Ca, B and O; the vacancy of a whole BO₃ ion; interstitial Li, Ca, B and O; the antisites O on Li, O on Ca, O on B, Li on O, Ca on O, Ca on Li, B on O, B on Li and Li on Ca. Net charges are in brackets, with any spin. With its electrons paired, each is taken at its usual charges, or, if it has none, at growing charges of both signs, up to one that is too great for it, and beyond 4 only as far as its ions' full charges lead. Unpaired electrons are tried where one of those states has a level for them. A listed state needn't be the defect's stable one anywhere in the gap, and at a high charge may include carriers that the host traps beside it. No molecular ion was calculated as an interstitial. The supercell has 104 atoms, and its images lie 10.6 Å apart. There, at one mean-value k-point, away from Γ, VASP relaxed 154 defect structures with PBEsol, and then, with r²SCAN, each defect's best at each charge that it held. A relaxation stops, often at its first step in the second functional, once it is predicted to gain under 4 meV more in the first or 8 meV in the second, and that gain is counted. One that runs out of steps may have up to 50 meV left. The size correction (after Kumagai and Oba) uses a static permittivity of 5.6 to 11.6 by axis.", "A limit is the Fermi level at which the first of these native defects costs nothing, and says nothing of whether a dopant dissolves or is shallow.", "The remaining notes are on the crystal's structure and ground state.", "The gap in r²SCAN is typically 20 to 30% too narrow, by our tests."], "caution": "Some of these results are doubtful; see the notes after them.", "structure": {"cell": {"a": 8.055, "b": 9.211, "c": 3.464}, "sites": [["Li", "4g", 0.169, 0.4523, 0], ["Li", "4g", 0.4854, 0.8019, 0], ["Ca", "2a", 0, 0, 0], ["B", "4g", 0.2274, 0.7098, 0], ["O", "4g", 0.0711, 0.6499, 0], ["O", "4g", 0.2526, 0.8584, 0], ["O", "4g", 0.3647, 0.6188, 0]], "relaxed_in": "r²SCAN", "starting_structure": "a calculated one from the Materials Project"}, "values": {"host_band_gap_eV": 6.68, "p_type_limit_above_valence_band_eV": 1.11, "n_type_limit_below_conduction_band_eV": 1.14, "growth_for_these_limits": "the best for each doping", "are_only_lower_bounds": true}, "ground_state": {"method": "r²SCAN", "program": "our DFT code", "energy_above_hull_meV_per_atom": 0, "magnetic_order": "none"}, "notes_on_the_results": {"notes": ["Aligned by the mean electrostatic potential, HSE06's valence-band top lies 0.86 eV below r²SCAN's, and its conduction-band bottom 0.32 eV above r²SCAN's, whose gap is 5.50 eV with the supercell's settings. The chemical potentials are bounded by the crystal's competing phases, calculated in our DFT code with r²SCAN at 0 K, and by O₂ at 1000 K and 1 bar, with free energies from CODATA and the NIST-JANAF tables. Any lower form of its own formula is ignored.", "p-type limit: 1.11 eV, counted from the valence-band top into the gap. With the Fermi level there, interstitial Li (+) and B on Li (2+) cost nothing. This is in the growth that favours p-type doping most, with chemical potentials, counted from the elements at 0 K, of −2.79 eV for Li, −5.81 eV for Ca, −5.33 eV for B and −1.10 eV for O, in equilibrium with O₂ gas at 1000 K and 1 bar and solid LiCaBO₃ from the Materials Project.", "In that growth, with the Fermi level at the valence-band top, the formation energies, in the order in which the donors would pin it, are −1.11 eV for interstitial Li (+), −2.22 eV for B on Li (2+), −0.85 eV for Ca on Li (+), −0.94 eV for the O vacancy (2+), −1.34 eV for the BO₃ vacancy (3+), −0.86 eV for interstitial Ca (2+), −1.22 eV for Li on O (3+), −0.97 eV for Ca on O (4+), −0.19 eV for interstitial B (3+), 0.30 eV for B on O (5+), 1.02 eV for B on O (4+, spin 1/2), 1.45 eV for Ca on O (3+, spin 1/2), 1.41 eV for the BO₃ vacancy (2+, spin 1/2), 1.41 eV for Li on O (2+, spin 1/2), 2.71 eV for B on O (3+), 3.36 eV for interstitial B (2+, spin 1/2), 2.09 eV for the O vacancy (+, spin 1/2), 4.63 eV for Ca on O (2+), 5.64 eV for B on O (2+, spin 1/2), 2.99 eV for O on Li (+), 3.68 eV for O on B (+), 4.73 eV for Li on O (+), 6.78 eV for O on Ca (+, spin 1/2), 9.34 eV for B on O (+) and 9.94 eV for Ca on O (+, spin 1/2). For a lower form of Li on O (+) and a lower form of B on O (5+) there is only a rough estimate from PBEsol, by which each would pin the Fermi level later. Interstitial Li (+) has 5 O at 2.08 to 2.14 Å and 6 Li at 2.15 to 2.47 Å.", "n-type limit: 1.14 eV, counted from the conduction-band bottom into the gap. With the Fermi level there, the Li vacancy (−) costs nothing. This is in the growth that favours n-type doping most, with chemical potentials, counted from the elements at 0 K, of −0.53 eV for Li, −1.43 eV for Ca, −0.32 eV for B and −5.01 eV for O, in equilibrium with solid Li₃BO₃ from the Materials Project, solid CaB₆ from the Materials Project and solid CaO from the Materials Project.", "In that growth, with the Fermi level at the conduction-band bottom, the formation energies, in the order in which the acceptors would pin it, are −1.14 eV for the Li vacancy (−), −1.10 eV for Li on Ca (−), −1.45 eV for interstitial O (2−), −1.15 eV for the Ca vacancy (2−), −1.60 eV for O on Ca (4−), −0.92 eV for O on Li (3−), −0.89 eV for the B vacancy (3−), 1.24 eV for O on Ca (3−, spin 1/2), 2.26 eV for B on O (3−), 1.74 eV for B on O (2−, spin 1/2), 2.05 eV for the B vacancy (2−, spin 1/2), 2.08 eV for O on Li (2−, spin 1/2), 3.43 eV for Li on O (3−), 3.96 eV for O on B (3−), 3.08 eV for Li on O (2−, spin 1/2), 4.65 eV for O on Ca (2−), 4.75 eV for Ca on O (2−), 2.64 eV for interstitial O (−, spin 1/2), 3.14 eV for Li on O (−), 3.16 eV for B on O (−), 6.80 eV for O on B (2−, spin 1/2), 3.86 eV for the Ca vacancy (−, spin 1/2), 5.14 eV for O on Li (−), 5.84 eV for Ca on O (−, spin 1/2), 9.28 eV for O on Ca (−, spin 1/2) and 10.32 eV for O on B (−). Where a defect costs more at a greater charge, by these energies it never takes that charge with the Fermi level in the gap. For O on B (5−) there is only a rough estimate from PBEsol, by which it would pin the Fermi level later. Around the Li vacancy (−), its 4 nearest O (at first 1.92 to 1.95 Å away) move about 0.15 Å outwards, and its nearest B (at first 2.24 Å away) moves by under 0.05 Å on average.", "HSE06 often falls short in a gap this wide. DD-RSH-CAM, a hybrid whose exact exchange follows the crystal's screening in r²SCAN, puts the band edges 9.3 eV apart, by our DFT code and without spin–orbit coupling. In oxides that is often 0.5 eV or more too wide. With its edges in place of HSE06's, the same defects would give a p-type limit of 3.02 eV and an n-type limit of 1.82 eV. That can't be trusted across so large a difference, but the limits from HSE06 are probably too hopeful.", "O on Li (3+), O on Li (2+), O on Ca (2+), O on B (3+) and O on B (2+) are left out, since each doesn't hold that charge here, and takes electrons from the valence band or from distant atoms. Ca on O (4−) and Ca on O (3−) are left out, since each doesn't hold that charge here, and gives electrons to the conduction band or to distant atoms. Whether a defect holds a charge was tested only in PBEsol or r²SCAN, so a state that is left out might be held with the Fermi level between r²SCAN's band edge and HSE06's. One of the runs for O on Ca (4−) gave no usable energy, so a cheaper form may have been missed. A hole or an electron in a wide orbital that is made of a band's own states is taken to move with that band's edge from r²SCAN to HSE06. The formation energies above include that change, which is 0.86 eV for O on Ca (+, spin 1/2)."]}, "run_times": {"this_property": ["Our DFT code, r²SCAN single point (26 atoms, 40 k-points): 9 s on 4 vCPUs (Intel Xeon).", "Our DFT code, HSE06 single point with band energies (26 atoms, 24 k-points, bands at 1 k-point): 60 s on 16 vCPUs (Intel Xeon).", "Our DFT code, r²SCAN single point with band energies (26 atoms, 108 k-points, bands at 4 k-points): 11 s on 4 vCPUs (Intel Xeon).", "Our DFT code, r²SCAN DFPT Γ-point phonons, permittivity and Born charges with their ground state (26 atoms, 40 k-points, further k-points of its own for the field's response): 39 s on 16 vCPUs (AMD EPYC).", "pydefect, finite-size charge corrections, 204 runs: 1 to 4 s each on 4 vCPUs, summing to 7.9 min.", "Our DFT code, r²SCAN DFPT permittivity and Born charges with their ground state (26 atoms, 40 k-points, further k-points of its own for the field's response): 11 s on 16 vCPUs (AMD EPYC).", "Our DFT code, RPA@r²SCAN dielectric matrix at one q-point with its ground state (26 atoms, 3 k-points, 1,072 empty bands, 150 eV screening cutoff): 28 s on 16 vCPUs (Intel Xeon).", "Our DFT code, DD-RSH-CAM single point (26 atoms, 24 k-points): 47 s on 16 vCPUs (Intel Xeon).", "Our DFT code, DD-RSH-CAM's screened stand-in single point with band energies (26 atoms, 24 k-points, bands at 1 k-point): 57 s on 16 vCPUs (Intel Xeon).", "Its runs, timed or not, include those on the perfect crystal, and any on an element, but not those behind its hull of competing phases."]}}